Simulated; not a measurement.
{"formula": "Ni6Cu5Al", "space_group": "Immm", "property": "relaxed structure and formation energy", "method": {"name": "r²SCAN", "program": "dft", "known_error": "On magnetic metals in our tests, it missed measured formation enthalpies by 0.08 eV per atom and volumes by 2% on average. Its competing phases and elements may have used any of our builds. Put on one zero, their energies agreed within 0.13 meV per atom in nine of ten, but about one magnetic run in fifty ended in another state."}, "notes": ["A learned potential took the relaxation's first steps, and DFT finished it. No distortion of lower symmetry was looked for, except any that an order of spins or orbitals brings, so the crystal may be unstable against one.", "The hull is built from a list of measured and predicted phases of these elements, in the same method. Most of those were relaxed by a learned potential and then loosely by DFT, which in a few left the potential's cell as it was.", "In our tests the cohesive energies of 22 transition metals missed by 0.4 eV per atom on average, and a compound carries its elements' errors in proportion.", "The states at the Fermi level are averaged over about 0.1 eV.", "A label such as Ni1 counts that element's sites, in the structure's order.", "The formation energy is relative to ferromagnetic fcc Ni, fcc Cu and fcc Al.", "Our list of phases has no other structure of this formula, so none was compared."], "caution": "Some of these results are doubtful; see the notes after them.", "values": {"formation_energy_eV_per_atom": -0.074, "energy_above_hull_meV_per_atom": 67, "cohesive_energy_eV_per_atom": 4.32, "band_gap_eV": 0.0, "states_at_fermi_level_per_eV_per_atom": 0.62, "unenhanced_sommerfeld_coefficient_mJ_per_K2_per_mol_of_atoms": 1.46, "density_g_per_cm3": 8.77, "volume_Å3_per_atom": 10.99, "magnetic_order": "antiferromagnetic", "kind_of_order_is_decided_in_this_method": false, "net_moment_μB_per_formula_unit": 0.0, "dimensions_of_bonding": 3, "is_polar": false, "nearest_neighbours_Å": {"Ni–Cu": 2.46, "Ni–Al": 2.47}, "neighbours": {"Ni1": "2 Al at 2.47 Å, 6 Cu (2 at 2.48 and 4 at 2.49 Å) and 4 Ni at 2.53 Å [cuboctahedron]", "Ni2": "7 Cu (1 at 2.46, 4 at 2.48 and 2 at 2.49 Å), 1 Al at 2.47 Å and 4 Ni at 2.53 Å [cuboctahedron]", "Cu1": "8 Ni (4 at 2.48 and 4 at 2.49 Å) and 4 Cu at 2.52 Å [cuboctahedron]", "Cu2": "8 Ni (4 at 2.48 and 4 at 2.49 Å) and 4 Cu (2 at 2.51 and 2 at 2.52 Å) [cuboctahedron]", "Cu3": "8 Ni (2 at 2.46, 4 at 2.48 and 2 at 2.49 Å), 2 Cu at 2.51 Å and 2 Al at 2.55 Å [cuboctahedron]", "Al": "8 Ni at 2.47 Å and 4 Cu at 2.55 Å [cuboctahedron]"}, "shortest_distances_of_other_pairs_Å": {"Al–Al": 3.58}, "lowest_mixture_of_other_formulas": [{"formula": "Cu", "share_of_atoms": 0.417}, {"formula": "Ni3Al", "space_group": "Pm-3m", "share_of_atoms": 0.333, "formation_energy_eV_per_atom": -0.424, "structure_is_from": "the Materials Project"}, {"formula": "Ni", "share_of_atoms": 0.25}], "energy_above_that_mixture_meV_per_atom": 67}, "structure": {"cell": {"a": 3.582, "b": 6.876, "c": 10.71}, "sites": [["Ni", "4g", 0, 0.2526, 0], ["Ni", "8l", 0, 0.2485, 0.3335], ["Cu", "2b", 0, 0.5, 0.5], ["Cu", "4i", 0, 0, 0.1654], ["Cu", "4j", 0.5, 0, 0.3299], ["Al", "2c", 0.5, 0.5, 0]], "relaxed_in": "r²SCAN", "before_relaxation": {"source": "a calculated one from the Alexandria database", "space_group": "Immm", "cell": {"a": 3.622, "b": 7.025, "c": 10.759}, "sites": [["Ni", "4g", 0, 0.2539, 0], ["Ni", "8l", 0, 0.248, 0.3336], ["Cu", "2b", 0, 0.5, 0.5], ["Cu", "4i", 0, 0, 0.1649], ["Cu", "4j", 0.5, 0, 0.3296], ["Al", "2c", 0.5, 0.5, 0]]}}, "notes_on_the_results": {"notes": ["The relaxed crystal is itself among the listed phases, one from Alexandria.", "The magnetic order is undecided, since the lowest states are too close to rank with confidence. DFT often gives a metal weak moments that the real one lacks, so this one's may not be real."]}, "run_times": {"relaxation_and_ground_state": ["The learned potential PET-OMat, first guess at the structure, which DFT may not use (12 atoms): 8 s on 4 vCPUs (Intel Xeon).", "r²SCAN single point, 7 runs (12 atoms): from 14 s (80 k-points, spin-polarised) to 40 s (288 k-points, spin-polarised, light settings) on 4 vCPUs (AMD EPYC), summing to 3.4 min.", "r²SCAN single point, 20 runs: from 11 s (12 atoms, 720 k-points) to 67 s (24 atoms, 150 k-points, spin-polarised, light settings) on 16 vCPUs, summing to 11 min.", "r²SCAN relaxation, 4 runs: from 17 s (12 atoms, 300 k-points, spin-polarised, 6 steps) to 96 s (24 atoms, 360 k-points, spin-polarised, 4 steps) on 16 vCPUs, summing to 2.5 min.", "r²SCAN single point with band energies (24 atoms, 360 k-points, bands at 170 k-points, spin-polarised): 73 s on 16 vCPUs (AMD EPYC).", "Together these used 4.1 vCPU-hours."]}}